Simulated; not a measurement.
{"formula": "Ca4Ir6O19", "space_group": "I23", "property": "magnetic moments under pressure", "method": {"name": "r²SCAN, from cells of slightly less and more volume with the shape and atoms relaxed, at 0 K", "program": "dft", "known_error": "In our tests of r²SCAN on three strongly magnetic metals, the net moment's fall with pressure was within 12% of the measured one in two of them, but three times too small in YFe₂, and in 29 crystals whose d ln m/d ln V was 1 or more, another meta-GGA found no magnetic order in half, and typically differed by a factor of two in the rest."}, "notes": ["The values leave out spin–orbit coupling.", "The remaining notes are on the crystal's structure and ground state.", "Without a U, r²SCAN can turn an insulating oxide or halide with moments into a metal.", "The magnetic orders were compared without spin–orbit coupling, which is strong on Ir, and can change which is lowest.", "r²SCAN can give a metal moments that are too large, or that the real one lacks, and can choose the wrong order."], "caution": "Some of these results are doubtful; see the notes after them.", "values": {"log_moment_slope_with_log_volume": null, "hydrostatic_bulk_modulus_GPa": 89.5}, "structure": {"cell": {"a": 9.075}, "sites": [["Ca", "8c", 0.1429, 0.1429, 0.1429], ["Ir", "12e", 0.1645, 0.5, 0], ["O", "2a", 0, 0, 0], ["O", "12d", 0.3574, 0, 0], ["O", "24f", 0.0052, 0.2862, 0.3263]], "relaxed_in": "r²SCAN", "starting_structure": "a calculated one from the Alexandria database"}, "ground_state": {"method": "r²SCAN", "program": "dft", "energy_above_hull_meV_per_atom": 36, "magnetic_order": "antiferromagnetic"}, "notes_on_the_results": {"notes": ["With 2% less and more volume (steps of 0.02 in ln V), and the shape and atoms relaxed, in the same magnetic order, the pressure changes by +1.80 and −1.78 GPa, which is a bulk modulus of 89.5 GPa.", "The integral of the spin density's size, which is 0.28 μB per atom, changes by −4.43% when squeezed and by +1.62% when stretched. Those make no single slope, as where the spin state changes. The squeezed side alone gives a d ln m/d ln V of 2.21 and the stretched side 0.81, and neither counts as a result.", "The remaining notes are on the crystal's structure and ground state.", "Spin–orbit coupling takes the ground state's density of states at the Fermi level from 0.19 to 0.33 per eV per atom.", "By the formula's charges, its Ir has four 5d electrons, and in an octahedron spin–orbit coupling usually leaves such an ion with no moment (J = 0). So the real crystal may well have no moments on Ir, and no order of them. In our tests K₂OsBr₆ and Ba₂YIrO₆ kept their moments even with the coupling, though both are really non-magnetic (Warzanowski et al., doi:10.1103/PhysRevB.108.125120, 2023; and Hammerath et al., arXiv:1707.06027, 2017).", "Spin–orbit coupling takes the ground state's largest spin moment from 0.63 to 0.40 μB."]}, "run_times": {"this_property": ["r²SCAN relaxation in a fixed cell, 3 runs (58 atoms, 128 k-points, spin-polarised): from 1.7 min (4 steps) to 2.8 min (6 steps) on 16 vCPUs (AMD EPYC), summing to 6.8 min."]}}